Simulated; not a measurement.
{"formula": "Bi2Mo2O9", "space_group": "P2_1/c", "property": "the electronic and static permittivities, Born charges and optical vibrations at Γ", "method": {"name": "the dielectric response, starting from the crystal as relaxed in PBE0", "program": "our DFT code", "run_in": "PBE0", "by_quantity": ["birefringence: PBE0, of the electrons alone, at long wavelengths; in size", "refractive index: PBE0, of the electrons alone, at long wavelengths"], "in_general": "Perturbation theory gives the electronic permittivity and, except in most magnets, the Born charges. Where it can't take the ground state's functional, another stands in. Harmonic vibrations give the ions' part. Against measurements, r²SCAN's electronic permittivity was typically 5% off (HSE06's 2%), at worst 31% high or 66% low, and the top frequency 3%. Across 120 crystals, r²SCAN's static permittivity was typically 4% off below 20, and 21% above. Our DFT code gives the electrons' response and force constants. A repeat uses VASP. Our own scripts take slopes where runs give only forces or Berry phases, impose symmetry and sum rules, find the modes, and apply Gonze and Lee's formulas.", "caveats": ["Those differ slightly, which adds to the error of any difference between the runs, and can by itself fail a check."]}, "caution": "Some of these results are doubtful; see the notes after them.", "values": {"electronic_permittivity": 4.47, "static_permittivity": null, "refractive_index": 2.114, "birefringence": 0.032, "lowest_optical_vibration_at_Γ_in_cm⁻¹": null, "highest_vibration_at_Γ_without_the_longitudinal_shift_in_cm⁻¹": null, "highest_vibration_at_Γ_with_the_longitudinal_shift_in_cm⁻¹": null}, "structure": {"cell": {"a": 11.951, "b": 10.87, "c": 16.962, "beta": 134.64}, "sites": [["Bi", "4e", 0.0029, 0.1248, 0.2422], ["Bi", "4e", 0.3412, 0.6171, 0.2524], ["Bi", "4e", 0.3431, 0.6249, 0.6067], ["Bi", "4e", 0.3633, 0.1194, 0.5999], ["Mo", "4e", 0.0049, 0.6264, 0.9218], ["Mo", "4e", 0.0119, 0.6274, 0.5922], ["Mo", "4e", 0.3265, 0.6225, 0.9176], ["Mo", "4e", 0.3375, 0.1318, 0.923], ["O", "4e", 0.0754, 0.2439, 0.6758], ["O", "4e", 0.0768, 0.5087, 0.8975], ["O", "4e", 0.0842, 0.0057, 0.9036], ["O", "4e", 0.0983, 0.7411, 0.6956], ["O", "4e", 0.1307, 0.2011, 0.0317], ["O", "4e", 0.1485, 0.0597, 0.5991], ["O", "4e", 0.1631, 0.5669, 0.6055], ["O", "4e", 0.1705, 0.6844, 0.0581], ["O", "4e", 0.2075, 0.5125, 0.8126], ["O", "4e", 0.2152, 0.2535, 0.8958], ["O", "4e", 0.2188, 0.7437, 0.9069], ["O", "4e", 0.2289, 0.0108, 0.8281], ["O", "4e", 0.4248, 0.548, 0.0431], ["O", "4e", 0.4404, 0.0736, 0.0586], ["O", "4e", 0.4539, 0.6847, 0.9073], ["O", "4e", 0.4594, 0.1818, 0.9087], ["O", "4e", 0.463, 0.736, 0.754], ["O", "4e", 0.4741, 0.0093, 0.7465]], "relaxed_in": "PBE0", "starting_structure": "a measured one from the Crystallography Open Database"}, "notes_on_the_results": {"notes": ["Our DFT code calculated the response to a field by perturbation theory in PBE0, for the relaxed crystal. The field's k-mesh was a little too coarse. So the response is corrected by two thirds of the change that r²SCAN shows from that mesh to a converged one, since HSE06's electronic permittivity changed by about that share in our tests. Uncorrected, its mean is 4.40.", "Electronic permittivity ε∞, with the ions held: 4.53 along b, and from 4.40 to 4.49 in the plane of a and c, with a mean of 4.47. Well below the gap and above the vibrations, the mean gives a refractive index of 2.114, and the birefringence is 0.032.", "Born charges in e, as means over directions, with their range over an element's sites: Bi +4.86 to +6.02, Mo +4.95 to +5.36, O −2.63 to −1.64.", "The run for the vibrations at Γ was stopped at our time limit, so neither they nor the static permittivity are given."], "on_the_method": {"caveats": ["Our DFT code calculated the response to a field by perturbation theory in PBE0, for the relaxed crystal. The field's k-mesh was a little too coarse. So the response is corrected by two thirds of the change that r²SCAN shows from that mesh to a converged one, since HSE06's electronic permittivity changed by about that share in our tests."]}}, "run_times": {"this_calculation": ["Our DFT code, PBE0 DFPT Γ-point phonons with their ground state, unfinished (104 atoms, 2 k-points): 15 h on 32 vCPUs (AMD EPYC).", "Our DFT code, PBE0 single point (104 atoms, 2 k-points): 67 s on 16 vCPUs (AMD EPYC).", "Our DFT code, PBE0 DFPT permittivity and Born charges with their ground state (104 atoms, 2 k-points): 63 min on 32 vCPUs (AMD EPYC).", "Our DFT code, r²SCAN DFPT permittivity and Born charges with their ground state (104 atoms, 2 k-points): 12 min on 16 vCPUs (AMD EPYC).", "Our DFT code, r²SCAN DFPT permittivity and Born charges with their ground state (104 atoms, 8 k-points, further k-points of its own for the field's response): 3.1 min on 16 vCPUs (AMD EPYC).", "Together these used 518 vCPU-hours."]}}